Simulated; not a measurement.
{"formula": "Er(IO3)3", "space_group": "P2_1/c", "property": "effective masses", "method": {"name": "r²SCAN without spin–orbit coupling or phonons, as the bare bands' conductivity masses, averaged over each edge's carriers at 300 K", "program": "Our DFT code and BoltzTraP2 26.3.1"}, "notes": ["A carrier's mass is the harmonic mean over directions.", "The distance to the next band is the least at one k-point, among the states within 0.1 eV of the edge.", "A density-of-states mass gives the effective density of states at 300 K, and can lie under the conductivity mass where a band isn't parabolic.", "Spin–orbit coupling on its heavy atoms can change the masses markedly.", "Real 4f levels, which are left out, can lie within the gap, and then take the place of a band edge.", "Coordinates of k are in the reciprocal axes of the conventional cell.", "The remaining notes are on the crystal's structure and ground state.", "Er is calculated as trivalent, with its 4f electrons held in the core, so their moment and levels are left out. Its PAW file is pslibrary's, regenerated with an added f projector that was set by agreement with VASP.", "The gap in r²SCAN is usually too narrow, but the 4f levels that are left out, above all Pr's and Tb's, can really lie inside a wide gap, and make the real one narrower still.", "The ground state's values with spin–orbit coupling are our DFT code's without it, plus the changes that VASP finds in r²SCAN, since our DFT code can't add it with our PAW files that hold 4f electrons in the core."], "caution": "Some of these results are doubtful; see the notes after them.", "structure": {"cell": {"a": 8.684, "b": 6.087, "c": 16.434, "beta": 114.73}, "sites": [["Er", "4e", 0.1486, 0.2203, 0.1072], ["I", "4e", 0.0757, 0.197, 0.358], ["I", "4e", 0.3523, 0.6511, 0.5198], ["I", "4e", 0.4173, 0.5933, 0.8014], ["O", "4e", 0.061, 0.0421, 0.6852], ["O", "4e", 0.0914, 0.5955, 0.6691], ["O", "4e", 0.1237, 0.144, 0.4738], ["O", "4e", 0.123, 0.6482, 0.4828], ["O", "4e", 0.3439, 0.179, 0.2569], ["O", "4e", 0.3441, 0.5802, 0.8898], ["O", "4e", 0.349, 0.0571, 0.9382], ["O", "4e", 0.3618, 0.0125, 0.637], ["O", "4e", 0.3822, 0.0274, 0.1146]], "relaxed_in": "r²SCAN", "starting_structure": "a calculated one from the Materials Project"}, "values": {"electron_mass_mₑ": 2.4, "electron_masses_by_direction_mₑ": {"at 3° from the normal to the bc plane": 1.9, "along b": 2.5, "at 3° from c": 3.1}, "electron_density_of_states_mass_mₑ": 2.4, "effective_density_of_conduction_states_at_300_K_per_cm3": 9.4e+19, "conduction_bottom_at": "zone-boundary point k = (0.5, 0, 0)", "distance_to_the_next_conduction_band_eV": 0.0, "hole_mass_mₑ": 9.4, "hole_masses_by_direction_mₑ": {"at 13° from [10−1]": 6.5, "at 24° from [101]": 12, "along b": 13}, "hole_density_of_states_mass_mₑ": 8.0, "effective_density_of_valence_states_at_300_K_per_cm3": 5.7e+20, "valence_top_at": "Γ", "distance_to_the_next_valence_band_eV": 0.0}, "ground_state": {"method": "r²SCAN", "program": "our DFT code", "energy_above_hull_meV_per_atom": 0, "magnetic_order_without_4f_moments": "none"}, "notes_on_the_results": {"on_the_method": {"known_error": "We have no test on bands as narrow as its holes', whose masses depend strongly on the functional, and whose real carriers often hop as small polarons."}}, "run_times": {"this_property": ["Our DFT code, r²SCAN single point with band energies, 5 runs (52 atoms, 18 k-points): from 28 s (bands at 28 k-points) to 3.6 min (bands at 320 k-points) on 16 vCPUs (AMD EPYC), summing to 12 min.", "BoltzTraP2, band interpolation and Boltzmann transport (52 atoms, 21 bands, 445 irreducible k-points): 4 s on 4 vCPUs (AMD EPYC).", "Together these used 3.3 vCPU-hours."]}}